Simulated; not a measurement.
{"material": "amorphous SiO₂/largely crystalline HfO₂ with an oxide layer of 75% W and 25% Pb", "family": "dipole layers between amorphous silica and largely crystalline hafnia", "design": {"dopant": "Pb", "codopant": "W", "share": 75}, "added_cations_1e14_per_cm2": {"Pb": 1.81, "W": 5.44}, "method": "Learned potentials made this structure. NEP89 quenched the two films, and PET-MAD relaxed them, and then, with every mass set to 25 u, melted the middle of the stack at 5000 K, held it at 3200 K for 4.5 ps, cooled it to 1400 K in 9 ps and then to 100 K, and relaxed it. r²SCAN at 500 eV (PAW, Γ point, dipole correction) then relaxed it for up to 12 steps, towards 0.12 eV/Å. Atoms tagged 0 stayed where the potentials put them, and those tagged 2 moved as one body. The undoped stacks' and crystalline oxides' values were calculated beforehand in the DFT code, with the same PAW files. A threshold shift is the vacuum step of a blank, which is the same stack with a layer of HfO₂, less this stack's.", "check_against_measurements": "This method missed its check: for six elements, differences between mean shifts were 0.32 V off, where 0.25 was allowed and predicting no change gives 0.44. That supports a large change's direction, and not its size. The other quantities are unchecked. No measured shift was compared for Pb. No measured shift was compared for W.", "limits": "There is no silicon channel, gate metal or fixed charge, and the layer was put at the interface by hand. The potentials have no explicit long-range electrostatics. PET-MAD's energies favour large dipoles more than r²SCAN's do, so it probably exaggerates differences between layers. The slab's free faces can set its gap. The melt's height is fixed by an assumed volume for each oxide, which the added thickness mostly repeats.", "note": "This is one small glass. Its step scatters from glass to glass by 0.6 to 1.2 V, depending on the layer, so only the mean of many is a prediction. A state's shares are as the DFT code divides it among the atoms, and another division would give other shares.", "zero_of_the_shifts": "The blank only adds HfO₂ to HfO₂, which should shift nothing, yet its vacuum step lies 0.26 ± 0.05 V from that of the stack with no layer, for an unknown cause. So the zero of these shifts is unsure by about that much, and those from the blank were mostly more negative than the measured ones.", "threshold_shift_of_all_cells_V": {"mean": -0.523, "standard_error": 0.065, "cells": 128, "mean_from_the_stack_with_no_layer": -0.258}, "r2SCAN": {"vacuum_step_hafnia_less_silica_eV": 0.064, "slab_gap_eV": 2.185, "highest_filled_state_shares": {"O": 0.96, "Si": 0.0, "Hf": 0.04, "Pb": 0.0, "W": 0.0}, "lowest_empty_state_shares": {"O": 0.4, "Si": 0.0, "Hf": 0.05, "Pb": 0.02, "W": 0.53}, "threshold_shift_V": -1.608, "largest_force_left_eV_per_angstrom": 0.141, "dopants": {"Pb": {"effective_coordination_number": 3.22, "oxygen_bond_angstrom": 2.323, "share_of_its_oxygens_on_Si": 0.43, "share_of_its_oxygens_on_Hf": 0.71}, "W": {"effective_coordination_number": 4.62, "oxygen_bond_angstrom": 1.839, "share_of_its_oxygens_on_Si": 0.15, "share_of_its_oxygens_on_Hf": 0.7}}, "Si_O_Si_bridges": 45, "oxygens_on_one_Si": 7, "O_O_bonds": 0}, "structure_from_the_learned_potentials": {"cell_angstrom": [10.5, 10.5, 31.0], "elements": "O Si Si Si O O O Si O O O O O O O Si O O Si Si O O Si O O Si O O Si O Si O Si O Si O O O Si O O O O O Si Si O O O Si O O O O Si O O Si O O O O O Si O Si O Si Si Si O O O O O Hf O Hf O O Hf Hf Hf Hf Hf O O O Hf O O O O Hf O Hf O O O O O O O O O O O O O Hf O Hf Hf O Hf Hf O O O O Hf Hf O O O Hf O O Hf O Hf Hf Hf O O O Hf O O O O Hf O O Pb O O W O O O W O W O O O O O O W O Pb O O W O O O O O W", "tags": "1110101001101010110001001000111010000111111011110110101010000101001110101111211111112121212222212212122212221221222111112111222111222211221221211111111111111111111111111111", "positions_angstrom": [[8.389, 6.903, 12.157], [5.995, 9.835, 10.407], [9.443, 7.162, 13.397], [6.634, 8.382, 7.729], [5.565, 7.425, 13.545], [3.826, 2.789, 9.044], [6.979, 10.371, 11.597], [9.465, 2.589, 8.497], [0.504, 2.255, 8.033], [4.199, 9.585, 13.36], [1.86, 6.997, 9.989], [0.215, 10.23, 7.991], [5.238, 8.553, 11.119], [9.564, 5.928, 6.31], [4.988, 0.426, 9.784], [0.152, 10.073, 6.355], [10.376, 3.405, 12.083], [6.263, 5.742, 11.551], [8.408, 1.641, 6.06], [4.251, 2.934, 7.504], [5.741, 6.997, 7.731], [6.094, 2.169, 11.031], [5.97, 5.375, 7.652], [7.142, 5.053, 6.588], [6.961, 4.642, 13.869], [5.689, 0.572, 6.322], [8.088, 7.968, 7.186], [10.138, 7.206, 8.62], [9.44, 2.113, 11.663], [10.023, 8.692, 13.414], [5.394, 4.985, 10.427], [8.391, 1.663, 7.695], [4.529, 2.184, 10.473], [6.766, 9.087, 9.171], [2.854, 0.858, 6.368], [1.548, 0.157, 5.696], [4.211, 0.313, 5.652], [1.274, 0.971, 10.193], [0.217, 7.17, 10.105], [10.456, 8.566, 10.909], [4.144, 6.044, 10.065], [9.763, 0.526, 11.934], [1.998, 5.02, 11.727], [4.683, 4.481, 7.205], [0.053, 9.631, 12.173], [4.539, 8.233, 12.551], [6.501, 0.539, 18.232], [9.22, 2.306, 10.065], [3.076, 2.492, 6.443], [2.858, 6.228, 11.074], [10.239, 5.757, 10.738], [6.43, 4.784, 9.088], [1.526, 10.237, 12.514], [9.149, 4.119, 8.1], [4.697, 0.249, 14.386], [2.651, 0.53, 7.978], [3.302, 7.218, 12.283], [9.586, 7.378, 7.087], [9.504, 0.503, 5.662], [8.792, 3.213, 5.661], [6.974, 1.133, 5.472], [3.426, 1.493, 11.516], [6.045, 9.573, 6.816], [2.375, 0.3, 11.236], [5.433, 1.809, 7.359], [8.686, 4.574, 6.607], [8.091, 2.175, 12.586], [6.727, 1.368, 12.242], [0.386, 4.952, 12.011], [1.196, 0.878, 8.612], [5.828, 1.176, 13.606], [10.424, 8.464, 6.189], [10.025, 4.575, 17.537], [8.46, 2.542, 21.789], [4.174, 2.968, 16.766], [7.921, 0.955, 19.721], [10.237, 1.234, 23.713], [1.488, 4.796, 18.605], [5.065, 5.013, 21.304], [5.183, 5.979, 18.465], [3.398, 3.634, 21.342], [8.087, 4.164, 18.563], [10.212, 8.807, 21.416], [6.797, 8.607, 21.256], [6.737, 5.014, 25.102], [9.226, 2.506, 19.146], [4.988, 8.966, 25.466], [1.173, 7.741, 21.823], [4.988, 7.598, 23.996], [0.32, 4.336, 20.135], [3.233, 3.763, 23.516], [6.737, 6.481, 23.707], [10.24, 3.763, 23.519], [10.236, 5.012, 25.105], [3.235, 1.234, 23.711], [2.651, 1.492, 16.704], [4.984, 3.716, 25.466], [1.49, 8.962, 25.468], [8.531, 8.425, 19.607], [10.236, 6.482, 23.712], [5.013, 2.548, 21.896], [1.489, 3.715, 25.478], [1.486, 0.905, 25.528], [8.487, 0.908, 25.527], [9.865, 8.19, 17.024], [8.483, 6.16, 25.525], [6.744, 3.761, 23.519], [4.988, 0.906, 25.52], [0.151, 3.439, 14.867], [4.987, 2.347, 23.995], [6.744, 9.01, 23.513], [10.359, 2.672, 20.994], [1.486, 7.597, 23.993], [1.486, 6.159, 25.526], [8.488, 7.599, 23.994], [6.684, 3.744, 21.481], [9.867, 0.392, 20.524], [6.703, 2.603, 19.744], [5.262, 5.744, 15.645], [3.564, 8.32, 17.279], [10.237, 10.259, 25.099], [4.456, 6.611, 20.242], [1.671, 2.556, 21.842], [0.69, 9.168, 19.471], [3.239, 6.483, 23.711], [6.739, 10.262, 25.098], [10.239, 9.011, 23.512], [6.992, 10.496, 21.126], [5.18, 2.186, 18.409], [5.718, 8.402, 19.41], [1.486, 2.35, 24.002], [8.489, 2.351, 24.0], [3.236, 10.258, 25.098], [8.492, 3.717, 25.477], [1.6, 3.202, 17.293], [4.517, 3.814, 11.057], [3.236, 5.011, 25.103], [6.74, 1.233, 23.708], [5.14, 7.651, 21.832], [4.989, 6.159, 25.528], [8.49, 8.965, 25.469], [5.3, 9.424, 17.678], [3.236, 9.01, 23.511], [2.993, 5.293, 17.174], [3.44, 8.552, 8.8], [5.508, 10.183, 15.684], [0.051, 5.959, 13.28], [8.412, 7.858, 17.885], [3.355, 0.981, 14.956], [8.064, 6.129, 17.828], [2.829, 5.329, 20.11], [4.735, 4.919, 17.032], [0.394, 1.212, 16.729], [0.263, 0.335, 18.605], [8.538, 7.801, 21.915], [3.982, 0.553, 17.892], [6.299, 3.808, 17.606], [7.716, 4.962, 20.276], [8.518, 2.549, 16.51], [1.204, 6.796, 18.196], [6.95, 6.218, 13.23], [3.745, 2.863, 19.523], [7.898, 0.329, 15.828], [3.034, 8.132, 19.846], [1.199, 1.63, 19.328], [10.264, 3.054, 16.473], [1.676, 10.015, 17.542], [8.293, 6.919, 14.53], [2.823, 9.444, 10.55], [8.998, 0.078, 18.086], [7.094, 8.663, 16.935], [2.112, 8.299, 18.374]]}, "structure_after_r2SCAN": {"cell_angstrom": [10.5, 10.5, 31.0], "elements": "O Si Si Si O O O Si O O O O O O O Si O O Si Si O O Si O O Si O O Si O Si O Si O Si O O O Si O O O O O Si Si O O O Si O O O O Si O O Si O O O O O Si O Si O Si Si Si O O O O O Hf O Hf O O Hf Hf Hf Hf Hf O O O Hf O O O O Hf O Hf O O O O O O O O O O O O O Hf O Hf Hf O Hf Hf O O O O Hf Hf O O O Hf O O Hf O Hf Hf Hf O O O Hf O O O O Hf O O Pb O O W O O O W O W O O O O O O W O Pb O O W O O O O O W", "tags": "1110101001101010110001001000111010000111111011110110101010000101001110101111211111112121212222212212122212221221222111112111222111222211221221211111111111111111111111111111", "positions_angstrom": [[8.394, 6.912, 12.241], [6.019, 9.867, 10.385], [9.504, 7.16, 13.427], [6.634, 8.382, 7.729], [5.713, 7.471, 13.478], [3.826, 2.789, 9.044], [7.054, 10.433, 11.508], [9.465, 2.589, 8.497], [0.504, 2.255, 8.033], [4.353, 9.628, 13.32], [1.907, 7.01, 9.988], [0.215, 10.23, 7.991], [5.261, 8.594, 11.076], [9.564, 5.928, 6.31], [5.015, 0.464, 9.768], [0.152, 10.073, 6.355], [10.485, 3.407, 12.047], [6.288, 5.689, 11.65], [8.408, 1.641, 6.06], [4.251, 2.934, 7.504], [5.741, 6.997, 7.731], [6.215, 2.239, 10.847], [5.97, 5.375, 7.652], [7.142, 5.053, 6.588], [7.422, 4.447, 13.65], [5.689, 0.572, 6.322], [8.088, 7.968, 7.186], [10.138, 7.206, 8.62], [9.557, 2.115, 11.638], [10.084, 8.696, 13.418], [5.452, 4.985, 10.475], [8.391, 1.663, 7.695], [4.584, 2.192, 10.438], [6.766, 9.087, 9.171], [2.854, 0.858, 6.368], [1.548, 0.157, 5.696], [4.211, 0.313, 5.652], [1.311, 0.991, 10.192], [0.26, 7.172, 10.095], [10.503, 8.565, 10.906], [4.205, 6.051, 10.096], [9.864, 0.533, 11.958], [2.074, 5.055, 11.736], [4.683, 4.481, 7.205], [0.134, 9.62, 12.175], [4.659, 8.24, 12.546], [7.14, 0.688, 17.915], [9.27, 2.28, 10.055], [3.076, 2.492, 6.443], [2.921, 6.27, 11.09], [10.294, 5.764, 10.742], [6.43, 4.784, 9.088], [1.613, 10.215, 12.501], [9.149, 4.119, 8.1], [4.951, 0.31, 14.255], [2.651, 0.53, 7.978], [3.37, 7.273, 12.283], [9.586, 7.378, 7.087], [9.504, 0.503, 5.662], [8.792, 3.213, 5.661], [6.974, 1.133, 5.472], [3.496, 1.49, 11.496], [6.045, 9.573, 6.816], [2.433, 0.311, 11.216], [5.433, 1.809, 7.359], [8.686, 4.574, 6.607], [8.194, 2.197, 12.512], [6.829, 1.454, 12.088], [0.465, 4.966, 12.011], [1.196, 0.878, 8.612], [5.898, 1.332, 13.41], [10.424, 8.464, 6.189], [10.669, 4.75, 17.326], [9.132, 2.506, 21.43], [4.798, 3.027, 16.507], [8.594, 1.086, 19.504], [10.983, 1.19, 23.376], [2.159, 4.94, 18.367], [5.786, 5.067, 20.901], [5.734, 6.078, 18.037], [4.105, 3.712, 21.042], [8.729, 4.255, 18.235], [10.954, 8.775, 21.092], [7.541, 8.605, 20.925], [7.483, 4.969, 24.765], [9.988, 2.582, 18.858], [5.734, 8.921, 25.13], [1.898, 7.698, 21.473], [5.735, 7.553, 23.659], [1.069, 4.438, 19.918], [3.979, 3.719, 23.179], [7.483, 6.437, 23.37], [10.986, 3.718, 23.182], [10.983, 4.968, 24.768], [3.981, 1.19, 23.374], [3.178, 1.584, 16.673], [5.73, 3.672, 25.13], [2.236, 8.918, 25.131], [9.168, 8.403, 19.276], [10.982, 6.438, 23.375], [5.729, 2.605, 21.538], [2.235, 3.671, 25.142], [2.232, 0.86, 25.192], [9.233, 0.864, 25.19], [10.424, 8.161, 16.717], [9.229, 6.116, 25.189], [7.49, 3.716, 23.182], [5.734, 0.862, 25.184], [0.752, 3.562, 14.664], [5.734, 2.303, 23.658], [7.49, 8.966, 23.176], [11.08, 2.772, 20.729], [2.232, 7.552, 23.656], [2.232, 6.114, 25.189], [9.234, 7.555, 23.657], [7.392, 3.846, 21.169], [10.537, 0.448, 20.248], [7.404, 2.745, 19.412], [5.921, 5.693, 15.171], [4.196, 8.442, 16.923], [10.983, 10.215, 24.762], [5.144, 6.705, 19.892], [2.405, 2.562, 21.52], [1.333, 9.226, 19.163], [3.985, 6.438, 23.374], [7.485, 10.218, 24.761], [10.985, 8.967, 23.175], [7.617, 10.499, 20.758], [5.815, 2.305, 18.158], [6.417, 8.398, 19.072], [2.232, 2.305, 23.666], [9.235, 2.307, 23.663], [3.982, 10.214, 24.761], [9.238, 3.672, 25.14], [2.196, 3.342, 17.097], [4.558, 3.798, 11.064], [3.982, 4.967, 24.766], [7.487, 1.189, 23.371], [5.89, 7.647, 21.497], [5.735, 6.115, 25.192], [9.236, 8.921, 25.132], [5.902, 9.541, 17.439], [3.982, 8.966, 23.174], [3.609, 5.35, 16.762], [3.48, 8.539, 8.784], [5.935, 10.299, 15.46], [0.13, 5.979, 13.267], [8.947, 7.904, 17.548], [3.662, 1.055, 14.894], [8.525, 6.184, 17.499], [3.519, 5.458, 19.828], [5.332, 4.965, 16.645], [0.938, 1.363, 16.54], [0.849, 0.419, 18.363], [9.279, 7.784, 21.588], [4.596, 0.635, 17.776], [6.875, 3.931, 17.328], [8.503, 5.021, 19.994], [9.101, 2.806, 16.363], [1.911, 6.906, 17.882], [7.057, 6.09, 13.35], [4.325, 3.004, 19.188], [8.303, 0.536, 15.632], [3.747, 8.287, 19.522], [1.917, 1.651, 19.043], [10.874, 3.204, 16.28], [2.249, 10.112, 17.235], [8.43, 6.854, 14.608], [2.839, 9.466, 10.49], [9.584, 0.148, 17.867], [7.694, 8.871, 16.625], [2.79, 8.426, 18.064]]}, "run_times": ["melt and quench of 2 cells with the learned potential PET-MAD, 64 runs (172 atoms): 2,232 to 5,396 s each on 4 vCPUs (AMD EPYC, Intel Xeon).", "r²SCAN relaxation, 128 runs (172 atoms): 120 to 1,000 s each on 16 vCPUs (AMD EPYC, Intel Xeon).", "HSE06 single point, 4 runs (172 atoms): 479 to 562 s each on 16 vCPUs (AMD EPYC)."]}